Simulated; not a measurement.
{"formula": "Fe3O4", "space_group": "Fd-3m", "property": "the elastic constants, and the bulk, shear and Young's moduli", "method": {"name": "small strains, starting from the crystal as relaxed in revPBE+D3", "program": "our DFT code", "run_in": "revPBE+D3", "as_run": ["Our DFT code strained the relaxed crystal, in revPBE+D3."], "in_general": "The cell is strained slightly along each independent direction, its atoms are relaxed, and the elastic constants are read from the stresses, in the ground state's own method and magnetic order. The moduli are Hill's means for a dense polycrystal at 0 K. They say how a perfect crystal gives at first, and nothing of when it yields or breaks. Our DFT code, VASP or ABINIT gives the forces and stresses, and our own scripts fit the constants to them. Outside our DFT code they also relax the atoms, and they correct VASP's stress for its cutoff.", "caveats": ["The ground state's runs didn't search the filling of the open d or f shell, so a state of lower energy, perhaps with a gap, may have been missed."]}, "notes": ["Our DFT code strained the relaxed crystal, in revPBE+D3."], "caution": "Some of these results are doubtful; see the notes after them.", "values": {"bulk_modulus_in_GPa": 171, "shear_modulus_in_GPa": 53, "Young's_modulus_in_GPa": 143}, "structure": {"origin_choice": 2, "cell": {"a": 8.358}, "sites": [["Fe", "8a", 0.125, 0.125, 0.125], ["Fe", "16d", 0.5, 0.5, 0.5], ["O", "32e", 0.2544, 0.2544, 0.2544]], "relaxed_in": "revPBE+D3", "starting_structure": "a measured one from the Crystallography Open Database"}, "notes_on_the_results": {"notes": ["Elastic constants in GPa (atoms relaxed under strains of about 2%): C₁₁ = 233, C₁₂ = 140, C₄₄ = 57.5.", "A polycrystal, by Hill's mean: bulk modulus 171 GPa, shear modulus 52.7 GPa, Young's modulus 143 GPa, Poisson's ratio 0.36."], "on_the_method": {"caveats": ["D3's coefficients change steeply with this crystal's size, which may have given it a false cell, energy, modulus or magnetic order."]}}, "run_times": {"this_calculation": ["Our DFT code, revPBE+D3 relaxation in a fixed cell for the elastic constants, 3 runs (14 atoms, 12×12×12 k-mesh, spin-polarised): from 24 s (1 step) to 4.7 min (5 steps) on 16 vCPUs, summing to 7.4 min."]}}